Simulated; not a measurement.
{"formula": "YSnGe", "space_group": "Cmcm", "property": "relaxed structure and formation energy", "method": {"name": "r²SCAN", "program": "dft", "known_error": "On alloys and other crystals with few anions or none in our tests, it missed measured formation enthalpies by 0.05 eV per atom and volumes by 1.5% on average. Its competing phases and elements may have used one too. Put on one zero, their energies agreed within 0.13 meV per atom in nine of ten, but about one magnetic run in fifty ended in another state."}, "notes": ["A learned potential took the relaxation's first steps, and DFT finished it. No distortion of lower symmetry was looked for, except any that an order of spins or orbitals brings, so the crystal may be unstable against one.", "The values with spin–orbit coupling rest on a further run, with no atom moved. All the others leave it out.", "The hull is built from a list of measured and predicted phases of these elements, in the same method. Most of those were relaxed by a learned potential and then loosely by DFT, which in a few left the potential's cell as it was.", "In our tests the cohesive energies of 22 transition metals missed by 0.4 eV per atom on average, and a compound carries its elements' errors in proportion.", "The states at the Fermi level are averaged over about 0.1 eV.", "Our list of phases has no other structure of this formula, so none was compared.", "The relaxed crystal is itself among the listed phases, one from the Materials Project.", "r²SCAN puts grey tin, the reference for Sn, about 0.1 eV per atom too far below white tin, the metal (against the real difference in Mehl et al., arXiv:2010.07168). So a metal's formation energy can be about 0.1 eV too high for each Sn atom, as our fit to measured intermetallics also finds, with a wide scatter. That changes its energy above the hull only where elemental Sn is a competing phase."], "values": {"formation_energy_eV_per_atom": -0.68, "energy_above_hull_meV_per_atom": 0, "cohesive_energy_eV_per_atom": 4.43, "band_gap_eV": 0.0, "states_at_fermi_level_per_eV_per_atom": 0.4, "unenhanced_sommerfeld_coefficient_mJ_per_K2_per_mol_of_atoms": 0.94, "density_g_per_cm3": 6.5, "volume_Å3_per_atom": 23.88, "magnetic_order": "none", "formation_energy_with_spin_orbit_eV_per_atom": -0.681, "band_gap_with_spin_orbit_eV": 0.0, "states_at_fermi_level_with_spin_orbit_per_eV_per_atom": 0.4, "dimensions_of_bonding": 3, "is_polar": false, "nearest_neighbours_Å": {"Ge–Ge": 2.61, "Sn–Sn": 2.93, "Y–Ge": 3.03}, "neighbours": {"Y": "6 Ge (4 at 3.03 and 2 at 3.23 Å) and 4 Sn (2 at 3.26 and 2 at 3.35 Å)", "Sn": "4 Sn at 2.93 Å and 4 Y (2 at 3.26 and 2 at 3.35 Å)", "Ge": "2 Ge at 2.61 Å (101° apart) and 6 Y (4 at 3.03 and 2 at 3.23 Å)"}, "shortest_distances_of_other_pairs_Å": {"Y–Y": 3.79, "Sn–Ge": 3.83}, "lowest_mixture_of_other_formulas": [{"formula": "Y2Ge3", "space_group": "Fmmm", "share_of_atoms": 0.556, "formation_energy_eV_per_atom": -0.826, "structure_is_from": "our own calculations"}, {"formula": "Y2Sn5", "space_group": "Pmmn", "share_of_atoms": 0.389, "formation_energy_eV_per_atom": -0.549, "structure_is_by_analogy": true}, {"formula": "Sn", "share_of_atoms": 0.056}], "energy_above_that_mixture_meV_per_atom": -8}, "structure": {"cell": {"a": 4.244, "b": 16.739, "c": 4.034}, "sites": [["Y", "4c", 0, 0.096, 0.25], ["Sn", "4c", 0, 0.7439, 0.25], ["Ge", "4c", 0, 0.4504, 0.25]], "relaxed_in": "r²SCAN", "before_relaxation": {"source": "a calculated one from the Materials Project", "space_group": "Cmcm", "cell": {"a": 4.229, "b": 16.813, "c": 4.032}, "sites": [["Y", "4c", 0, 0.0957, 0.25], ["Sn", "4c", 0, 0.7414, 0.25], ["Ge", "4c", 0, 0.4504, 0.25]]}}, "notes_on_the_results": {"notes": ["The formation energy is relative to hcp Y (ferromagnetic in r²SCAN, unlike the real metal; the moments lower it by about 40 meV per atom), grey Sn and diamond Ge.", "No lower state came from starting with parallel spins."]}, "run_times": {"relaxation_and_ground_state": ["The learned potential PET-MAD, first guess at the structure, which DFT may not use (6 atoms): 12 s on 4 vCPUs (AMD EPYC).", "r²SCAN single point, 5 runs (6 atoms): from 11 s (280 k-points, light settings) to 21 s (576 k-points) on 4 vCPUs (AMD EPYC), summing to 75 s.", "r²SCAN relaxation (6 atoms, 270 k-points, 6 steps): 25 s on 4 vCPUs (AMD EPYC).", "r²SCAN single point with band energies (6 atoms, 320 k-points, bands at 258 k-points): 10 s on 16 vCPUs (AMD EPYC).", "r²SCAN single point with density of states (6 atoms, 189 k-points, 1,512-point k-mesh for the density of states): 14 s on 4 vCPUs (AMD EPYC).", "r²SCAN+SOC single point with density of states (6 atoms, 189 k-points, 1,512-point k-mesh for the density of states): 22 s on 16 vCPUs (AMD EPYC).", "Together these used 17 vCPU-minutes."]}}